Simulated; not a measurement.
{"formula": "Ca2Ti3O8", "space_group": "C2/m", "property": "vacancy", "of": {"defect": "Ca vacancy", "charge": 0}, "method": {"name": "r²SCAN supercell, relaxed in a fixed cell", "program": "dft", "known_error": "In 25 pure metals the vacancy's energy was 0.3 eV from the measured one on average and up to 1.1 eV off, and five vacancies other than O's in compounds with a gap were 0.2 to 1.1 eV too low; no alloy or metallic compound was checked, and of magnetic compounds only two oxides, whose O vacancies were 0.3 and 0.9 eV too high."}, "notes": ["It is in a supercell of 78 atoms that repeats every 10.1 Å.", "In the compound the chemical potential of Ca is at most its element's, and wherever it is lower, the vacancy costs less by as much.", "Only the neutral defect was calculated, though in a crystal with a gap a charged one may cost less.", "The remaining notes are on the crystal's structure and ground state.", "In a wide-gap oxide of Ti, V, Nb, Ta, Mo or W, the gap in r²SCAN is typically 0 to 15% below the measured edge of absorption, by our tests."], "caution": "Some of these results are doubtful; see the notes after them.", "structure": {"cell": {"a": 11.134, "b": 6.07, "c": 5.05, "beta": 110.51}, "sites": [["Ca", "4i", 0.2747, 0, 0.8382], ["Ti", "2a", 0, 0, 0], ["Ti", "4h", 0, 0.2662, 0.5], ["O", "4i", 0.0994, 0, 0.4054], ["O", "4i", 0.3965, 0, 0.548], ["O", "8j", 0.1037, 0.2201, 0.8933]], "relaxed_in": "r²SCAN", "starting_structure": "a calculated one from the Materials Project"}, "values": {"formation_energy_with_its_atom_put_in_its_element_eV": 10.34, "element_as": "fcc Ca (space group Fm-3m)", "change_of_net_moment_muB": 0.0}, "ground_state": {"method": "r²SCAN", "program": "dft", "energy_above_hull_meV_per_atom": 9, "magnetic_order": "none"}, "notes_on_the_results": {"notes": ["With no atom moved, it would take 11.92 eV in a run without spin, and perhaps far less with spin.", "Relaxing moves the nearest atoms: 6 O by between 0.45 Å inwards and 0.13 Å outwards. The distances that shorten by 0.4 Å or more, to under 3.6 Å, are 1 O–O from 2.67 to 1.47 Å and 2 O–Ti from 3.52 to 3.05 Å.", "The crystal's gap in r²SCAN is 3.24 eV, and the vacancy leaves no level deep in it, and no free electrons or holes.", "A learned potential (PET-OMat) gave DFT its first guess, and found no other low minimum by pushing the atoms around this vacancy. Four further starting structures for DFT had a new bond between two of the vacancy's anions. One of those gave the lowest form. Also relaxed: the same site from a starting structure with bonded anions, 0.32 eV higher (its largest move is O's 2.21 Å, its shortest new contact is O–O at 1.46 Å and its highest filled level lies about 0.7 eV above the valence band); the same site from its first guess, 0.34 eV higher (its largest move is Ti's 0.18 Å); the same site from a starting structure with bonded anions, 0.40 eV higher (its largest move is O's 1.00 Å and its shortest new contact is O–O at 1.47 Å)."]}, "run_times": {"this_property": ["The learned potential PET-OMat, relaxations of a supercell with a vacancy (77 atoms, 1 defect position): 81 s on 16 vCPUs (AMD EPYC).", "r²SCAN relaxation in a fixed cell, 8 runs (6 k-points): from 26 s (77 atoms, 6 steps) to 99 s (77 atoms, spin-polarised, 13 steps) on 16 vCPUs (AMD EPYC), summing to 7.0 min.", "r²SCAN single point, 16 runs (77 atoms): from 14 s (6 k-points) to 41 s (3×3×3 k-mesh) on 16 vCPUs (AMD EPYC), summing to 8.3 min.", "r²SCAN single point, 2 runs (13 atoms): 6 s (36 k-points) and 9 s (162 k-points) on 4 vCPUs (Intel Xeon).", "Together these used 4.5 vCPU-hours.", "Its runs, timed or not, include those on the perfect crystal, but not any shared ones behind its element's energy."]}}